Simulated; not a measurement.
{"formula": "AgNbBr6", "space_group": "R-3", "property": "refractive index and optical absorption", "method": {"name": "r²SCAN+rVV10 by independent particles, moved to HSE06's gap, without excitons, local fields, phonons or spin–orbit coupling", "program": "dft", "known_error": "In our tests on 54 crystals with direct gaps over 1.2 eV, it missed the refractive index measured below the gap by 3% on average, while Abbe numbers were about a quarter too high, and absorption near the edge was often only half the measured."}, "notes": ["The onsets share the error of HSE06's gap. In our tests on nine compounds of Cu with an early transition metal, HSE06 was usually too wide, by 0.3 eV on average, and in two such oxides of Ag it was within 0.25.", "Coordinates of k are in the reciprocal axes of the conventional cell.", "The remaining notes are on the crystal's structure and ground state.", "r²SCAN+rVV10 puts Cu's and Ag's filled d levels too high, so such a compound's gap is typically 1 to 2 eV too narrow, and can close."], "values": {"refractive_index_at_long_wavelengths": 2.67, "electronic_permittivity": 7.13, "refractive_index_at_589_nm": 3.73, "refractive_index_at_589_nm_by_polarisation": {"across c": 3.43, "along c": 4.28}, "birefringence_at_long_wavelengths": 0.094, "birefringence_at_589_nm": 0.855, "abbe_number": null, "onset_of_direct_absorption_at_1_per_μm_eV": 1.9, "onset_above_band_gap_eV": 0.06, "onset_of_direct_absorption_at_10_per_μm_eV": 1.97, "direct_absorption_at_589_nm_per_μm": 18, "efficiency_of_an_ideal_solar_cell_0.5_μm_thick_by_direct_absorption_percent": 24.2}, "structure": {"cell": {"a": 6.553, "c": 18.089}, "sites": [["Ag", "3a", 0, 0, 0], ["Nb", "3b", 0, 0, 0.5], ["Br", "18f", 0.0188, 0.3257, 0.4201]], "relaxed_in": "r²SCAN+rVV10", "starting_structure": "a calculated one from the Alexandria database"}, "ground_state": {"method": "r²SCAN+rVV10", "program": "dft", "energy_above_hull_meV_per_atom": 16, "magnetic_order": "none"}, "notes_on_the_results": {"notes": ["Every transition is moved up by 0.63 eV, which makes the least direct gap 1.88 eV, as in HSE06. The band gap in HSE06 is 1.84 eV, and without phonons nothing is absorbed between the two.", "The transition across r²SCAN+rVV10's least direct gap, at the zone-boundary point k = (0, 0.5, 1), is forbidden or nearly so: its Kane energy 2|p|²/m is under 0.01 eV. No transition at that point up to 3.0 eV higher has a mean Kane energy of 1 eV. But absorption is strong just above that gap, so the transition across the least direct gap doesn't describe the edge.", "The polarisations' onsets lie close together: their spread, from where one reaches 1 per μm to where all do, is 0.02 eV.", "Up to 9 eV, the mean ε₂, smoothed by 0.1 eV, has peaks of 10 at 2.3 eV, 3.2 at 4.9 eV and 4.0 at 6.3 eV.", "Light of 589 nm lies above the direct gap, so the index there is the real part of a complex one, which we haven't tested and which can change fast with the wavelength. The mean index doesn't rise from 656 nm to 486, where it is 3.70 and 2.78, so it has no Abbe number.", "Sunlight (AM1.5G) offers 18.6 mA/cm² above the band gap of 1.84 eV, of which a film 500 nm thick on a mirror, with no reflection at its front, absorbs 17.1. With only the radiative loss of a perfect absorber with that gap, a film's efficiency would be 24.2%."]}, "run_times": {"this_property": ["HSE06 single point with band energies (8 atoms, 4×4×4 k-mesh, bands at 1 k-point): 31 s on 16 vCPUs (Intel Xeon).", "r²SCAN+rVV10 single point with independent-particle optics (8 atoms, 98 k-points, 83 bands, k·p interpolation between the k-points): 25 s on 4 vCPUs (AMD EPYC).", "r²SCAN+rVV10 single point with independent-particle optics (8 atoms, 98 k-points, 1 k-point for the optics, 18 empty bands): 18 s on 4 vCPUs (AMD EPYC).", "Together these used 11 vCPU-minutes."]}}